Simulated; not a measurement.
{"formula": "CaO", "space_group": "Fm-3m", "property": "an insulator's quasiparticle gap, as photoemission measures it", "method": {"name": "G₀W₀, starting from the crystal as relaxed in r²SCAN", "program": "dft", "settings": {"start": "PBE"}, "as_run": ["G₀W₀ from PBE, by the DFT code, on the structure that r²SCAN relaxed in the DFT code, with the screening's full dependence on frequency and without spin–orbit coupling or phonons."], "by_quantity": ["band gap, least direct gap: G₀W₀ from PBE"], "in_general": "One step of many-body perturbation theory corrects a starting functional's band edges for screened exchange and correlation. Excitons, phonons and spin–orbit coupling, which usually lower absorption edges, are left out. Started from r²SCAN it averaged 0.1 eV above 24 simple solids' measured gaps, and started from HSE06 0.3, scattering by 0.2. From r²SCAN, shallow filled d levels left gaps too narrow, by 1.4 eV in CuCl and 0.5 in ZnO, probably partly because our basis is incomplete. The DFT code calculates the quasiparticle levels. Our own scripts extrapolate them in plane waves and k-points, interpolate the corrections onto the crystal's denser bands, and for heavy atoms may estimate spin–orbit coupling from its effect in r²SCAN.", "caveats": ["One step of GW depends on its start. From PBE it usually leaves gaps too narrow, most with shallow filled d levels, or where it more than doubles PBE's gap."]}, "notes": ["G₀W₀ from PBE, by the DFT code, on the structure that r²SCAN relaxed in the DFT code, with the screening's full dependence on frequency and without spin–orbit coupling or phonons."], "structure": {"cell": {"a": 4.795}, "sites": [["Ca", "4a", 0, 0, 0], ["O", "4b", 0.5, 0.5, 0.5]], "relaxed_in": "r²SCAN", "starting_structure": "a measured one from the Crystallography Open Database"}, "values": {"band_gap_by_G₀W₀_from_PBE_in_eV": 6.21, "least_direct_gap_by_G₀W₀_from_PBE_in_eV": 6.64, "excess_of_the_least_direct_gap_over_the_band_gap_by_G₀W₀_from_PBE_in_eV": 0.43}, "notes_on_the_results": {"notes": ["Band gap by G₀W₀: 6.21 eV, indirect, from Γ to X. The least direct gap is 6.64 eV, at X.", "In PBE, G₀W₀'s two edge states lie 3.65 eV apart. With bare exact exchange in place of PBE's exchange and correlation they would lie 14.6 eV apart, so screening takes back 8.3 eV. The quasiparticles' weights Z are 0.76 at the top and 0.83 at the bottom.", "Convergence: 216 k-points, with the screening and the empty bands cut off at 100 eV, give an unconverged 5.76 eV. Extrapolating the mesh, from 64 and 216 points, changes that by +0.02 eV. Extrapolating the basis, by runs with harder PAW files and cutoffs of up to 600 eV on a coarser mesh, changes it by +0.43 eV. The numerical error is about ±0.06 eV, mostly from the basis."], "on_the_method": {"caveats": ["The numerical error is about ±0.06 eV, mostly from the basis."], "uncertainty_of_the_calculation": {"band gap": "0.06 eV"}}}, "run_times": {"this_calculation": ["G₀W₀@PBE quasiparticle energies with their ground state, 6 runs (2 atoms): from 2 s (16 k-points, 71 bands, 100 eV screening cutoff) to 80 s (16 k-points, 928 bands, 600 eV screening cutoff) on 4 vCPUs (AMD EPYC), summing to 2.2 min.", "r²SCAN single point with band energies (2 atoms, 7×7×7 k-mesh, bands at 13 k-points): 2 s on 4 vCPUs (Intel Xeon).", "Together these used 9.1 vCPU-minutes."]}}